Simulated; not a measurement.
{"molecule": "IrF3", "what": "How iridium trifluoride ionises, takes up an electron and breaks into ions, in the gas", "formula": "F3Ir", "about": "Each species is calculated as one molecule in vacuum, in its lowest form found. Molecules are chosen to fill series, and some have never been made.", "series": ["The ions of MF3, in the gas", "The ions of IrF2X, in the gas", "The ions of IrX3, in the gas", "The ions of IrH₃₋ₙFₙ, in the gas", "The ions of IrMe₃₋ₙFₙ, in the gas", "The ions of IrFₙ, in the gas", "The ions of IrF₃₋ₙClₙ, in the gas", "The ions of IrF₃₋ₙ(NH2)ₙ, in the gas", "The ions of IrF₃₋ₙ(OH)ₙ, in the gas", "Ions by the loss of F from MF3, in the gas", "Ions by the loss of F from IrF2X, in the gas", "Ions by the loss of X from IrF2X, in the gas", "Ions by the loss of X from IrX3, in the gas", "Ions by the loss of F from IrH₃₋ₙFₙ, in the gas", "Ions by the loss of F from IrFₙ, in the gas", "Ions by the loss of F from IrF₃₋ₙClₙ, in the gas"], "method": {"program": "PySCF 2.15.1, with density fitting. Our own code converges most of its orbitals, by direct minimisation, moves the atoms, and does some of its sums in a faster order.", "structures": "Relaxed in ωB97X-D3(BJ) and def2-TZVP (def2-SVP on C and H past 12 atoms), with core potentials beyond Kr, and with diffuse s and p functions for an anion. Differences of its forces gave the harmonic vibrations. Hirshfeld's charges and spins rest on spherical, spin-restricted Hartree–Fock atoms in their ground configurations, with fractional fillings.", "search": "A neutral's shapes, conformers and spins were searched with the learned potential OrbMol-v2, and then with DFT. Each ion was relaxed in its likely spins, first in def2-SVP, from the neutral's structure, from forms that the potential proposed and, with up to 8 atoms, from stretched and bent ones. It's the lowest form that any start reached, even if its bonds changed. Other isomers weren't searched for, and may lie lower.", "energies": "Differences of single points on those structures, with all electrons and scalar relativity (X2C), in x2c-TZVPPall with diffuse s, p and d functions (on H, x2c-TZVPall with a diffuse s). Each electronic state is the lowest found in ωB97X-D3(BJ), and the other methods start from it. Open shells are unrestricted, and so is a singlet where that was found to lower it. The main method is ωB97M-V, whose VV10 term is added after convergence, and B2GP-PLYP is a double hybrid. Each species has the spin that is lowest in ωB97M-V, unless all three other functionals put another lower. PBE0, and r²SCAN more so, tend to spread a hole or an extra electron too widely, which makes such ions too stable. An anion counts only if it holds its electron, in ωB97M-V and at its own structure, since the energy of one that doesn't depends on the basis.", "CCSD(T)": "On BHandHLYP's determinant of the same state, in x2c-QZVPPall with diffuse s to f functions (on H, x2c-TZVPPall with diffuse s and p). The empty orbitals are cut to the natural ones with fillings over about 10⁻⁴, and MP2 adds the rest. The valence is correlated, with the outer core of groups 1 to 12 and the filled d shell of groups 13 and 14. It isn't extrapolated to a complete basis.", "shared_terms": "Every method's value includes the same spin–orbit shift, from two-component X2C with Boettger's screening, in a split-valence basis, with 30% exact and 70% non-collinear Slater exchange, whose spin part is scaled where a transition metal's spin would otherwise change. In tests that scaling itself lowered a state by up to 0.14 eV (2% of an ionisation energy), and which states had it isn't recorded. The shift can also miss much of a degenerate level's lowering, which matters most in small radicals of heavy metals. Adiabatic values and thresholds are for 0 K, with the same unscaled zero-point energies. Vertical ones have none. An affinity is positive where the anion lies below the neutral.", "neutrals_whose_search_was_refined_in_PBE0-D3(BJ)_in_dft": ["IrF3", "IrF2"]}, "checks_against_measurements": ["On 24 measured vertical ionisation energies of transition metals' compounds (d⁰ and d¹⁰ halides and oxides, metallocenes and two carbonyls), ωB97M-V is off by a mean of 0.22 eV (2.3%), which passes the limit of 5% that was set beforehand, as do its trends. It had no case like this one, so this counts as unchecked.", "On 23 measured adiabatic ionisation energies of transition metals' compounds (small oxides, carbonyls, Cp compounds and three monofluorides), ωB97M-V is off by a mean of 0.22 eV (2.9%), which passes the limit of 5% that was set beforehand, as do its trends. It had no case like this one, so this counts as unchecked.", "On 36 measured adiabatic electron affinities of transition metals' compounds (mostly oxides and carbonyls, with only two halides), ωB97M-V is off by a mean of 0.20 eV (9.8%), which passes the limit of 12% that was set beforehand, as do its trends. It had no case like this one, so this counts as unchecked.", "On 14 measured vertical detachment energies (two thirds of them of metal halides' closed-shell anions), ωB97M-V is off by a mean of 0.13 eV (2.7%), but that is too few to judge. It gave no value for 1 more. Its mean signed error is -2.0%, and its largest is 0.22 eV. Its differences between related molecules are 17% off, and 5 of the 5 that are clearly not zero have the right sign. The other methods' mean errors are PBE0-D3(BJ) 11.1% on 14, r²SCAN-D4 15.0% on 14, B2GP-PLYP-D3(BJ) 5.4% on 14, CCSD(T) 1.2% on 14.", "On 16 measured thresholds of dissociative ionisation (of halomethanes, three hydrides and three carbonyls), ωB97M-V is off by a mean of 0.25 eV (2.1%), which passes the limit of 3% that was set beforehand, as do its trends. It had no case like this one, so this counts as unchecked.", "Vertical affinities and the other thresholds have no check of their own."], "check_of_the_search": "120 of these molecules, of up to 25 atoms, were drawn at random and calculated again from other starts, with twice the search. Of 63 main-group ones, 59 kept their ionisation energies and adiabatic affinity within 0.05 eV (about 0.5% of an ionisation energy), and in 1 a value changed by over 0.2 eV or only one search found the ion. Of 57 with a transition metal, 54 kept their ionisation energies and adiabatic affinity within 0.05 eV (about 0.5% of an ionisation energy), and in none a value changed by over 0.2 eV or only one search found the ion.", "check_in_a_second_code": "Psi4 1.11 repeated ωB97M-V's single points for 56 small molecules drawn at random, from its own first guess and with no search for the electronic state. Of 99 adiabatic ionisation energies and affinities, 88 agree within 0.02 eV (about 0.2% of an ionisation energy, or 1% of an affinity), and 9 differ by over 0.1 eV. In 8 of those Psi4's total energies are the higher, as they would be if it stopped in a higher state. The median difference is 0.3 meV. ", "doubts": ["Some of these results are doubtful; see the notes after them."], "ionisation": {"vertical_ionisation_energy": {"eV": {"ωB97M-V": 11.21, "PBE0-D3(BJ)": 11.05, "r²SCAN-D4": 10.76, "B2GP-PLYP-D3(BJ)": 11.14, "CCSD(T)": 11.19}, "agreement": "They agree on its sign, and span 0.45 eV (4% of ωB97M-V's).", "of_which_eV": {"spin–orbit": -0.04}}, "adiabatic_ionisation_energy": {"eV": {"ωB97M-V": 10.84, "PBE0-D3(BJ)": 10.74, "r²SCAN-D4": 10.63, "B2GP-PLYP-D3(BJ)": 10.74, "CCSD(T)": 10.83}, "agreement": "They agree on its sign, and span 0.21 eV (2% of ωB97M-V's).", "of_which_eV": {"zero-point": 0.02, "spin–orbit": -0.24}}, "the_ion's_relaxation_from_the_neutral's_structure_in_ωB97M-V_eV": -0.19, "the_orbital_that_is_emptied_in_ωB97M-V": {"percent_on": {"Ir 5d": 78, "F 2p": 15, "Ir 6s": 6}, "rms_radius_Å": 1.2, "without_that_electron_it_is_a": "quartet"}}, "attachment": {"vertical_electron_affinity": {"eV": {"ωB97M-V": 2.48, "PBE0-D3(BJ)": 2.45, "r²SCAN-D4": 2.38, "B2GP-PLYP-D3(BJ)": 2.52, "CCSD(T)": 2.56}, "agreement": "They agree on its sign, and span 0.18 eV (7% of ωB97M-V's).", "of_which_eV": {"spin–orbit": 0.07}}, "adiabatic_electron_affinity": {"eV": {"ωB97M-V": 2.95, "PBE0-D3(BJ)": 2.83, "r²SCAN-D4": 2.77, "B2GP-PLYP-D3(BJ)": 2.95, "CCSD(T)": 3.01}, "agreement": "They agree on its sign, and span 0.24 eV (8% of ωB97M-V's).", "of_which_eV": {"zero-point": 0.03, "spin–orbit": -0.06}}, "anion's_vertical_detachment_energy": {"eV": {"ωB97M-V": 3.42, "PBE0-D3(BJ)": 3.34, "r²SCAN-D4": 3.22, "B2GP-PLYP-D3(BJ)": 3.43, "CCSD(T)": 3.45}, "agreement": "They agree on its sign, and span 0.23 eV (7% of ωB97M-V's).", "of_which_eV": {"spin–orbit": -0.27}}, "the_ion's_relaxation_from_the_neutral's_structure_in_ωB97M-V_eV": -0.57, "the_extra_electron's_orbital_in_the_relaxed_anion_in_ωB97M-V": {"percent_on": {"Ir 5d": 43, "F 2p": 26, "Ir 6s": 24, "beyond the free atoms' filled and partly filled shells": 6}, "rms_radius_Å": 1.6, "without_that_electron_it_is_a": "triplet"}}, "breaking": {"a_threshold_is": "The least energy that an electron has to bring, for two parts at rest in their lowest forms. An ion can appear later than that, since no barrier or rate of breaking is calculated, and attachment happens only at the molecule's resonances, which aren't calculated either. A negative threshold means that the step gives out energy. To break a bond into neutrals or an ion pair, an electron usually has to excite the molecule first, which can take several eV more than the energy given. Only the breaks that are listed were calculated, and another, such as one within a ligand or the loss of H2 or HX, may need less.", "breaks": [{"parts": [{"species": "IrF2", "name": "iridium difluoride", "spins": {"IrF2": "quartet", "IrF2⁺": "quintet", "IrF2⁻": "triplet"}, "in_ωB97M-V_eV": {"adiabatic ionisation energy": 10.7, "adiabatic electron affinity": 2.5}}, {"species": "F", "name": "fluorine atom", "spins": {"F": "doublet", "F⁺": "triplet", "F⁻": "singlet"}, "in_ωB97M-V_eV": {"adiabatic ionisation energy": 17.43, "adiabatic electron affinity": 3.34}}], "thresholds": [{"bond dissociation energy at 0 K": "IrF3 → IrF2 + F", "eV": {"ωB97M-V": 2.99, "PBE0-D3(BJ)": 3.08, "r²SCAN-D4": 3.64, "B2GP-PLYP-D3(BJ)": 3.04, "CCSD(T)": 3.07}, "agreement": "They agree on its sign, and span 0.65 eV (22% of ωB97M-V's).", "of_which_eV": {"zero-point": -0.06, "spin–orbit": -0.11}}, {"dissociative ionisation": "e⁻ + IrF3 → IrF2⁺ + F + 2 e⁻", "eV": {"ωB97M-V": 13.69, "PBE0-D3(BJ)": 13.53, "r²SCAN-D4": 13.74, "B2GP-PLYP-D3(BJ)": 13.6, "CCSD(T)": 13.6}, "agreement": "They agree on its sign, and span 0.21 eV (2% of ωB97M-V's).", "of_which_eV": {"zero-point": -0.05, "spin–orbit": -0.06}, "dissociation_energy_of_IrF3⁺_into_these_in_ωB97M-V_eV": 2.85}, {"dissociative ionisation": "e⁻ + IrF3 → IrF2 + F⁺ + 2 e⁻", "eV": {"ωB97M-V": 20.42, "PBE0-D3(BJ)": 20.51, "r²SCAN-D4": 21.16, "B2GP-PLYP-D3(BJ)": 20.41, "CCSD(T)": 20.4}, "agreement": "They agree on its sign, and span 0.76 eV (4% of ωB97M-V's).", "of_which_eV": {"zero-point": -0.06, "spin–orbit": -0.11}, "dissociation_energy_of_IrF3⁺_into_these_in_ωB97M-V_eV": 9.58}, {"dissociative attachment": "e⁻ + IrF3 → IrF2⁻ + F", "eV": {"ωB97M-V": 0.49, "PBE0-D3(BJ)": 0.53, "r²SCAN-D4": 0.83, "B2GP-PLYP-D3(BJ)": 0.32, "CCSD(T)": 0.29}, "agreement": "They agree on its sign, and span 0.54 eV (110% of ωB97M-V's).", "of_which_eV": {"zero-point": -0.07, "spin–orbit": 0.18}, "dissociation_energy_of_IrF3⁻_into_these_in_ωB97M-V_eV": 3.43}, {"dissociative attachment": "e⁻ + IrF3 → IrF2 + F⁻", "eV": {"ωB97M-V": -0.35, "PBE0-D3(BJ)": -0.14, "r²SCAN-D4": 0.35, "B2GP-PLYP-D3(BJ)": -0.31, "CCSD(T)": -0.27}, "agreement": "They disagree on its sign, and span 0.70 eV (200% of ωB97M-V's).", "of_which_eV": {"zero-point": -0.06, "spin–orbit": -0.11}, "dissociation_energy_of_IrF3⁻_into_these_in_ωB97M-V_eV": 2.6}, {"ion pair": "e⁻ + IrF3 → IrF2⁺ + F⁻ + e⁻", "eV": {"ωB97M-V": 10.36, "PBE0-D3(BJ)": 10.31, "r²SCAN-D4": 10.46, "B2GP-PLYP-D3(BJ)": 10.25, "CCSD(T)": 10.25}, "agreement": "They agree on its sign, and span 0.21 eV (2% of ωB97M-V's).", "of_which_eV": {"zero-point": -0.05, "spin–orbit": -0.06}}]}], "notes": ["In ωB97M-V the lowest dissociative ionisation here is e⁻ + IrF3 → IrF2⁺ + F + 2 e⁻, at 13.69 eV. It's the lowest in the other methods too.", "In ωB97M-V the lowest dissociative attachment here is e⁻ + IrF3 → IrF2 + F⁻, at -0.35 eV. It's the lowest in the other methods too."]}, "structures": [{"species": "IrF3", "spin": "triplet", "⟨S²⟩_in_ωB97M-V": 2.02, "spins_relaxed": ["singlet", "triplet"], "electronic_energies_of_other_low_spins_over_this_one_eV": {"singlet": {"ωB97M-V": 0.36, "PBE0-D3(BJ)": 0.36, "r²SCAN-D4": 0.35, "B2GP-PLYP-D3(BJ)": 0.39, "note": "This is a mixture of spins (⟨S²⟩ is 1.00 in ωB97M-V), so the pure singlet's gap may differ much. It's probably about twice as large."}}, "in_ωB97X-D3(BJ)": {"parts": [{"part": "Ir", "count": 1, "Hirshfeld_charge_e": 0.56, "Hirshfeld_spin": 1.51}, {"part": "F", "count": 2, "distances_Å": {"Ir–F": 1.839}, "Hirshfeld_charge_e": -0.19, "Hirshfeld_spin": 0.21}, {"part": "F", "count": 1, "distances_Å": {"Ir–F": 1.852}, "Hirshfeld_charge_e": -0.18, "Hirshfeld_spin": 0.08}], "angles_degrees": {"F–Ir–F": [98, 164]}, "zero_point_energy_eV": 0.162, "harmonic_wavenumbers_cm⁻¹": "136 191 197 664 705 715", "atoms_Å": "Ir 0.000 0.000 0.000; F 1.023 -0.445 -1.462; F 0.034 1.839 -0.213; F -1.034 -0.062 1.519"}}, {"species": "IrF3⁺", "spin": "doublet", "⟨S²⟩_in_ωB97M-V": 0.75, "spins_relaxed": ["doublet", "quartet", "sextet"], "electronic_energies_of_other_low_spins_over_this_one_eV": {"quartet": {"ωB97M-V": 0.02, "PBE0-D3(BJ)": -0.04, "r²SCAN-D4": -0.18, "B2GP-PLYP-D3(BJ)": 0.02}}, "starts_relaxed": {"by the learned potential": 38, "by DFT": 14}, "in_ωB97X-D3(BJ)": {"parts": [{"part": "Ir", "count": 1, "Hirshfeld_charge_e": 1.09, "Hirshfeld_spin": 0.97}, {"part": "F", "count": 3, "distances_Å": {"Ir–F": 1.785}, "Hirshfeld_charge_e": -0.03, "Hirshfeld_spin": 0.01}], "angles_degrees": {"F–Ir–F": [120]}, "zero_point_energy_eV": 0.182, "harmonic_wavenumbers_cm⁻¹": "168 186 187 796 796 797", "atoms_Å": "Ir 0.000 0.000 0.000; F 0.650 -1.025 -1.309; F 0.400 1.739 0.052; F -1.054 -0.712 1.253"}}, {"species": "IrF3⁻", "spin": "quartet", "⟨S²⟩_in_ωB97M-V": 3.76, "spins_relaxed": ["doublet", "quartet"], "electronic_energies_of_other_low_spins_over_this_one_eV": {"doublet": {"ωB97M-V": 0.04, "PBE0-D3(BJ)": 0.14, "r²SCAN-D4": 0.19, "B2GP-PLYP-D3(BJ)": 0.11}}, "starts_relaxed": {"by the learned potential": 32, "by DFT": 14}, "in_ωB97X-D3(BJ)": {"parts": [{"part": "Ir", "count": 1, "Hirshfeld_charge_e": 0.08, "Hirshfeld_spin": 2.45}, {"part": "F", "count": 2, "distances_Å": {"Ir–F": 1.904}, "Hirshfeld_charge_e": -0.32, "Hirshfeld_spin": 0.17}, {"part": "F", "count": 1, "distances_Å": {"Ir–F": 2.077}, "Hirshfeld_charge_e": -0.44, "Hirshfeld_spin": 0.21}], "angles_degrees": {"F–Ir–F": [96, 167]}, "zero_point_energy_eV": 0.127, "harmonic_wavenumbers_cm⁻¹": "115 162 171 432 569 596", "atoms_Å": "Ir 0.000 0.000 0.000; F 1.288 -0.500 -1.310; F -1.536 0.551 0.981; F 1.241 -0.253 1.646"}}], "notes_on_the_results": {"doubts": ["The methods disagree on the spin of IrF3⁺: the quartet is lower in PBE0-D3(BJ) and r²SCAN-D4, by up to 0.18 eV. The relaxed IrF3⁺ is taken as the doublet in every method.", "The doublet of IrF3⁻ lies too close to its quartet to be sure of its spin.", "In B2GP-PLYP-D3(BJ), IrF3⁺ at the neutral's structure slid away from the electronic state that it started in."]}, "run_times": ["ωB97X-D3(BJ) relaxations of a neutral species, with its vibrations, and its single points in four functionals and with spin–orbit coupling, and its ions at that structure, its Hartree–Fock orbitals and its dipole in small fields, in PySCF, 3 runs (1 to 4 atoms): 14 to 1,140 s each on 4 vCPUs (AMD EPYC).", "CCSD(T) in a quadruple-zeta basis, in PySCF, 6 runs (4 atoms): 264 to 821 s each on 16 vCPUs (AMD EPYC).", "search over the ions' shapes, conformers and spins, with the learned potential OrbMol-v2, 2 runs (3 to 4 atoms): 19 to 24 s each on 4 vCPUs (AMD EPYC).", "ωB97X-D3(BJ) relaxations of a cation, with its vibrations, and its single points in four functionals and with spin–orbit coupling, in PySCF, 3 runs (1 to 4 atoms): 10 to 859 s each on 4 vCPUs (AMD EPYC).", "ωB97X-D3(BJ) relaxations of an anion, with its vibrations, and its single points in four functionals and with spin–orbit coupling, in PySCF, 3 runs (1 to 4 atoms): 13 to 1,180 s each on 4 vCPUs (AMD EPYC).", "CCSD(T) in a quadruple-zeta basis, in PySCF, 6 runs (3 atoms): 234 to 401 s each on 8 vCPUs (AMD EPYC).", "CCSD(T) in a quadruple-zeta basis, in PySCF, 3 runs (1 atoms): 7 to 8 s each on 4 vCPUs (AMD EPYC)."]}